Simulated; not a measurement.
{"formula": "Cs3AgO2", "space_group": "Pnnm", "property": "relaxed structure and formation energy", "method": {"name": "r²SCAN+rVV10", "program": "dft", "known_error": "On compounds with a large volume per atom in our tests, it missed measured formation enthalpies by 0.06 eV per atom and volumes by 1.7% on average. Its competing phases and elements may have used any of our builds. Put on one zero, their energies agreed within 0.13 meV per atom in nine of ten, but about one magnetic run in fifty ended in another state."}, "notes": ["The hull is built from a list of measured and predicted phases of these elements, in the same method. Most of those were relaxed by a learned potential and then loosely by DFT, which in a few left the potential's cell as it was.", "In our tests the cohesive energies of 22 transition metals missed by 0.4 eV per atom on average, and a compound carries its elements' errors in proportion.", "A label such as Cs1 counts that element's sites, in the structure's order.", "The formation energy is relative to bcc Cs, fcc Ag and O₂ molecules.", "r²SCAN+rVV10 puts Cu's and Ag's filled d levels too high, so such a compound's gap is typically 0.8 to 1.5 eV too narrow, and can close."], "values": {"formation_energy_eV_per_atom": -1.073, "energy_above_hull_meV_per_atom": 23, "cohesive_energy_eV_per_atom": 2.94, "band_gap_eV": 1.93, "gap_is_direct": true, "least_direct_gap_eV": 1.93, "density_g_per_cm3": 5.32, "volume_Å3_per_atom": 28.03, "magnetic_order": "none", "dimensions_of_bonding": 3, "is_polar": false, "nearest_neighbours_Å": {"Ag–O": 2.02, "Cs–O": 2.85}, "neighbours": {"Cs1": "4 O at 3.15 Å [CsO₄ square, angles 86 to 94°]", "Cs2": "3 O (2 at 2.85 and 1 at 2.86 Å) [CsO₃, with angles of 107 and 120°]", "Ag": "2 O at 2.02 Å (180° apart)", "O": "1 Ag at 2.02 Å and 5 Cs (2 at 2.85, 1 at 2.86 and 2 at 3.15 Å) [OAgCs₅ octahedron, uneven bonds, angles 77 to 107°]"}, "shortest_distances_of_other_pairs_Å": {"Cs–Cs": 3.76, "Cs–Ag": 3.82}, "lowest_mixture_of_other_formulas": [{"formula": "Cs2O", "space_group": "R-3m", "share_of_atoms": 0.5, "formation_energy_eV_per_atom": -1.195, "structure_is_from": "the Materials Project"}, {"formula": "CsAgO", "space_group": "I4/mmm", "share_of_atoms": 0.5, "formation_energy_eV_per_atom": -0.885, "structure_is_from": "the Materials Project"}], "energy_above_that_mixture_meV_per_atom": -34}, "structure": {"cell": {"a": 6.1, "b": 12.005, "c": 4.593}, "sites": [["Cs", "2a", 0, 0, 0], ["Cs", "4g", 0.3784, 0.2468, 0], ["Ag", "2c", 0, 0.5, 0], ["O", "4g", 0.234, 0.6187, 0]], "relaxed_in": "r²SCAN+rVV10", "before_relaxation": {"source": "a calculated one from the Open Quantum Materials Database", "space_group": "Pnnm", "cell": {"a": 6.345, "b": 12.245, "c": 4.618}, "sites": [["Cs", "2a", 0, 0, 0], ["Cs", "4g", 0.4142, 0.2344, 0], ["Ag", "2c", 0, 0.5, 0], ["O", "4g", 0.2303, 0.6173, 0]]}}, "notes_on_the_results": {"notes": ["DFT reaches this structure both by itself and after a learned potential has taken the relaxation's first steps. No distortion of lower symmetry was looked for, except any that an order of spins or orbitals brings, so the crystal may be unstable against one.", "The crystal lies 23 meV per atom above another structure of this formula, one built by analogy with a form of Cs₃AuO₂, in space group P2_1/c. That structure has a formation energy of −1.097 eV per atom and 28.2 Å³ per atom, and is listed with 72 atoms in its primitive cell. On its own mesh of k-points, that structure's gap is 2.2 eV in r²SCAN+rVV10.", "The relaxed crystal is itself among the listed phases, one from OQMD.", "No moments survive from a start with parallel spins.", "The band gap is direct, at the zone-boundary point k = (0, 0.5, 0.5). Here k is in the reciprocal axes of the conventional cell."]}, "run_times": {"relaxation_and_ground_state": ["The learned potential PET-MAD, first guess at the structure, which DFT may not use (12 atoms): 17 s on 4 vCPUs (Intel Xeon).", "r²SCAN+rVV10 single point, 3 runs (12 atoms): from 10 s (126 k-points) to 12 s (24 k-points, spin-polarised) on 4 vCPUs (Intel Xeon 6975P-C), summing to 33 s.", "r²SCAN+rVV10 relaxation, 2 runs (12 atoms, 24 k-points): 9 s (6 steps) and 15 s (7 steps) on 4 vCPUs.", "r²SCAN+rVV10 single point with band energies, 2 runs (12 atoms, 36 k-points): 8 s (bands at 16 k-points) and 15 s (bands at 68 k-points) on 4 vCPUs (Intel Xeon 6975P-C).", "Together these used 6.5 vCPU-minutes."]}}